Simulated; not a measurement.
{"material": "ZnS₀.₅Se₀.₅/Ge on GaAs₀.₈₁₂₅P₀.₁₈₇₅(110)", "family": "junctions between semiconductors of different families", "design": {"substrate": "GaAs0.8125P0.1875", "face": "110", "first": "ZnS0.5Se0.5", "second": "Ge"}, "junction": "ZnS₀.₅Se₀.₅/Ge on GaAs₀.₈₁₂₅P₀.₁₈₇₅(110)", "substrate": "GaAs0.8125P0.1875", "face": "110", "method": "VASP. Each layer is strained to the substrate's lattice and relaxed in r²SCAN+rVV10. Its band edges are HSE06's, plus the shift that spin–orbit coupling gives the valence edge in r²SCAN. A superlattice of the two, relaxed in r²SCAN, lines them up. An alloy's conduction edge is the centre of its lowest unfolded valley. Its valence edge comes from the centre of its cell's three top levels, split again by the standard three-band formula, with its parents' calculated splitting under this strain and the cell's own strength of spin–orbit coupling.", "check_against_measurements": {"summary": "Against 14 measured junctions between families, the barrier for holes missed by 0.38 eV on average and by up to 0.75. Ten have germanium or its tin alloy as one side, six of them from one laboratory, and all ten steps came out too large in size. Only two join a III–V to a II–VI, and both came out about 0.2 eV too small. The other two, with silicon and copper chloride, came out 0.6 eV too small, and silicon-rich layers were left out of these rules after that was seen. Ten were measured on (001), where the offset depends on the interface's make-up, and all were calculated on (110). Barriers for electrons missed by 0.34 on average, their changes were no better than predicting none, and the gaps weren't scored.", "properties": {"barrier for holes": {"bar": "missed, with values 0.38 eV off on average against a bar of 0.34, though its error in a change is 0.17 where predicting no change has 0.49", "least_change_taken_as_resolved": "0.65 eV"}}, "failed": {"barrier for electrons": "an error in a change of 0.34 eV, against a bar of 0.17 and 0.33 for predicting no change"}}, "limits": "The atoms are at rest and the interfaces abrupt. Each layer is taken as coherent and uniform, whether or not it could be grown so. This method's gaps are mostly too small, by up to about 0.3 eV in cubic III–V compounds, 0.5 in cubic II–VI ones and 0.9 in ZnO, so it can close a narrow gap that is really open. Real interfaces between families mix and dope each other, which is left out. Against the centre of the top levels in cells of 256 atoms, in r²SCAN without spin–orbit coupling, an alloy's valence edge was mostly within 0.04 eV, but up to 0.12 too low in alloys of very unlike anions, whose highest, partly localised level lay up to 0.18 above it. The small cell also mixes the valleys, so the conduction edge can lie 0.3 eV above the cell's lowest level, and is then uncertain by about 0.1.", "definition": "A barrier is the step in energy that a carrier meets in passing from the first layer into the second, as the mean of the superlattice's two interfaces. For electrons it is the second layer's conduction edge less the first's, and for holes the first layer's valence edge less the second's.", "barriers_eV": {"HSE06": {"electrons": -0.089, "holes": -1.752}, "HSE06 with spin–orbit coupling": {"electrons": -0.089, "holes": -1.8}}, "alignment_as_calculated": "of type I, with both carriers in the second layer, though its smaller barrier is near enough to zero for the method's error to change the type", "first_layer": {"material": "ZnS0.5Se0.5", "cell": "one special quasirandom structure of 32 atoms", "unstrained_a_by_Vegards_law_A": 5.509, "mean_strain_in_plane_percent": 1.85, "strain_along_growth_axis_percent": -1.36, "mean_tensile_stress_in_plane_GPa": 2.5, "mean_bond_lengths_A": {"Zn–S": 2.357, "Zn–Se": 2.454}, "band_gap_eV": {"HSE06": 2.599, "HSE06 with spin–orbit coupling": 2.553}, "HSE06_valleys_above_conduction_edge_eV": {"Γ": [0.0], "L": [1.15, 1.15, 1.38, 1.38], "X": [1.31, 1.31, 1.29], "Δ": [1.44, 1.44, 1.42]}, "splitting_of_top_two_valence_bands_from_its_parents_under_this_strain_eV": 0.142, "small_cells_own_highest_level_above_the_valence_edge_eV": 0.029, "structure_before_relaxing": {"cell_A": [[7.935, 0.0, 0.0], [0.0, 11.222, 0.0], [0.0, 0.0, 7.706]], "symbols": ["Zn", "S", "Zn", "S", "Zn", "S", "Zn", "S", "Zn", "Se", "Zn", "S", "Zn", "S", "Zn", "Se", "Zn", "Se", "Zn", "S", "Zn", "S", "Zn", "Se", "Zn", "Se", "Zn", "Se", "Zn", "Se", "Zn", "Se"], "positions_A": [[0.0, 0.0, 0.963], [0.0, 1.403, 2.89], [1.984, 2.806, 2.89], [1.984, 4.208, 0.963], [0.0, 0.0, 4.816], [0.0, 1.403, 6.742], [1.984, 2.806, 6.742], [1.984, 4.208, 4.816], [0.0, 5.611, 0.963], [0.0, 7.014, 2.89], [1.984, 8.416, 2.89], [1.984, 9.819, 0.963], [0.0, 5.611, 4.816], [0.0, 7.014, 6.742], [1.984, 8.416, 6.742], [1.984, 9.819, 4.816], [3.968, 0.0, 0.963], [3.968, 1.403, 2.89], [5.951, 2.806, 2.89], [5.951, 4.208, 0.963], [3.968, 0.0, 4.816], [3.968, 1.403, 6.742], [5.951, 2.806, 6.742], [5.951, 4.208, 4.816], [3.968, 5.611, 0.963], [3.968, 7.014, 2.89], [5.951, 8.416, 2.89], [5.951, 9.819, 0.963], [3.968, 5.611, 4.816], [3.968, 7.014, 6.742], [5.951, 8.416, 6.742], [5.951, 9.819, 4.816]]}, "structure_after_relaxing": {"cell_A": [[7.935, 0.0, 0.0], [0.0, 11.222, 0.0], [0.0, 0.0, 7.685]], "symbols": ["Zn", "S", "Zn", "S", "Zn", "S", "Zn", "S", "Zn", "Se", "Zn", "S", "Zn", "S", "Zn", "Se", "Zn", "Se", "Zn", "S", "Zn", "S", "Zn", "Se", "Zn", "Se", "Zn", "Se", "Zn", "Se", "Zn", "Se"], "positions_A": [[0.066, 0.057, 0.956], [0.023, 1.45, 2.859], [1.917, 2.855, 2.878], [1.964, 4.186, 0.942], [0.004, 0.125, 4.804], [0.02, 1.452, 6.744], [1.979, 2.793, 6.729], [1.958, 4.181, 4.823], [0.003, 5.523, 0.9], [0.02, 6.993, 2.865], [1.982, 8.469, 2.81], [1.962, 9.871, 0.937], [0.07, 5.594, 4.873], [0.024, 6.99, 6.75], [1.915, 8.404, 6.79], [1.964, 9.866, 4.821], [3.896, -0.004, 0.895], [3.951, 1.455, 2.864], [6.025, 2.794, 2.813], [5.973, 4.187, 0.936], [3.965, 0.058, 4.874], [3.947, 1.458, 6.746], [5.954, 2.728, 6.784], [5.972, 4.191, 4.819], [3.967, 5.454, 0.956], [3.946, 6.989, 2.861], [5.95, 8.402, 2.88], [5.967, 9.873, 0.94], [3.893, 5.518, 4.807], [3.948, 6.995, 6.744], [6.023, 8.331, 6.729], [5.972, 9.87, 4.826]]}}, "second_layer": {"material": "Ge", "cell": "four atoms", "unstrained_a_by_Vegards_law_A": 5.65, "mean_strain_in_plane_percent": -0.69, "strain_along_growth_axis_percent": 0.34, "mean_tensile_stress_in_plane_GPa": -1.3, "mean_bond_lengths_A": {"Ge–Ge": 2.438}, "band_gap_eV": {"HSE06": 0.758, "HSE06 with spin–orbit coupling": 0.664}, "HSE06_valleys_above_conduction_edge_eV": {"L": [0.12, 0.12, 0.0, 0.0], "Δ": [0.26, 0.26, 0.2], "Γ": [0.21], "X": [0.46, 0.46, 0.33]}, "r2SCAN_splitting_of_top_two_valence_bands_eV": 0.054, "structure_before_relaxing": {"cell_A": [[3.968, 0.0, 0.0], [0.0, 5.611, 0.0], [0.0, 0.0, 4.012]], "symbols": ["Ge", "Ge", "Ge", "Ge"], "positions_A": [[0.0, 0.0, 1.003], [0.0, 1.403, 3.009], [1.984, 2.806, 3.009], [1.984, 4.208, 1.003]]}, "structure_after_relaxing": {"cell_A": [[3.968, 0.0, 0.0], [0.0, 5.611, 0.0], [0.0, 0.0, 4.009]], "symbols": ["Ge", "Ge", "Ge", "Ge"], "positions_A": [[-0.0, 0.004, 1.002], [0.0, 1.399, 3.007], [1.984, 2.809, 3.007], [1.984, 4.204, 1.002]]}}, "superlattice_before_relaxing": {"cell_A": [[7.935, 0.0, 0.0], [0.0, 11.222, 0.0], [0.0, 0.0, 31.405]], "symbols": ["Zn", "S", "Zn", "S", "Zn", "S", "Zn", "S", "Zn", "Se", "Zn", "S", "Zn", "S", "Zn", "Se", "Zn", "Se", "Zn", "S", "Zn", "S", "Zn", "Se", "Zn", "Se", "Zn", "Se", "Zn", "Se", "Zn", "Se", "Zn", "S", "Zn", "S", "Zn", "S", "Zn", "S", "Zn", "Se", "Zn", "S", "Zn", "S", "Zn", "Se", "Zn", "Se", "Zn", "S", "Zn", "S", "Zn", "Se", "Zn", "Se", "Zn", "Se", "Zn", "Se", "Zn", "Se", "Ge", "Ge", "Ge", "Ge", "Ge", "Ge", "Ge", "Ge", "Ge", "Ge", "Ge", "Ge", "Ge", "Ge", "Ge", "Ge", "Ge", "Ge", "Ge", "Ge", "Ge", "Ge", "Ge", "Ge", "Ge", "Ge", "Ge", "Ge", "Ge", "Ge", "Ge", "Ge", "Ge", "Ge", "Ge", "Ge", "Ge", "Ge", "Ge", "Ge", "Ge", "Ge", "Ge", "Ge", "Ge", "Ge", "Ge", "Ge", "Ge", "Ge", "Ge", "Ge", "Ge", "Ge", "Ge", "Ge", "Ge", "Ge", "Ge", "Ge", "Ge", "Ge", "Ge", "Ge"], "positions_A": [[0.066, 0.057, 0.956], [0.023, 1.45, 2.859], [1.917, 2.855, 2.878], [1.964, 4.186, 0.942], [0.004, 0.125, 4.804], [0.02, 1.452, 6.744], [1.979, 2.793, 6.729], [1.958, 4.181, 4.823], [0.003, 5.523, 0.9], [0.02, 6.993, 2.865], [1.982, 8.469, 2.81], [1.962, 9.871, 0.937], [0.07, 5.594, 4.873], [0.024, 6.99, 6.75], [1.915, 8.404, 6.79], [1.964, 9.866, 4.821], [3.896, 11.218, 0.895], [3.951, 1.455, 2.864], [6.025, 2.794, 2.813], [5.973, 4.187, 0.936], [3.965, 0.058, 4.874], [3.947, 1.458, 6.746], [5.954, 2.728, 6.784], [5.972, 4.191, 4.819], [3.967, 5.454, 0.956], [3.946, 6.989, 2.861], [5.95, 8.402, 2.88], [5.967, 9.873, 0.94], [3.893, 5.518, 4.807], [3.948, 6.995, 6.744], [6.023, 8.331, 6.729], [5.972, 9.87, 4.826], [0.066, 0.057, 8.64], [0.023, 1.45, 10.544], [1.917, 2.855, 10.563], [1.964, 4.186, 8.627], [0.004, 0.125, 12.489], [0.02, 1.452, 14.429], [1.979, 2.793, 14.414], [1.958, 4.181, 12.508], [0.003, 5.523, 8.585], [0.02, 6.993, 10.55], [1.982, 8.469, 10.495], [1.962, 9.871, 8.622], [0.07, 5.594, 12.558], [0.024, 6.99, 14.435], [1.915, 8.404, 14.475], [1.964, 9.866, 12.506], [3.896, 11.218, 8.58], [3.951, 1.455, 10.549], [6.025, 2.794, 10.497], [5.973, 4.187, 8.621], [3.965, 0.058, 12.559], [3.947, 1.458, 14.431], [5.954, 2.728, 14.469], [5.972, 4.191, 12.504], [3.967, 5.454, 8.641], [3.946, 6.989, 10.546], [5.95, 8.402, 10.565], [5.967, 9.873, 8.624], [3.893, 5.518, 12.491], [3.948, 6.995, 14.429], [6.023, 8.331, 14.413], [5.972, 9.87, 12.511], [0.0, 0.004, 16.372], [0.0, 1.399, 18.376], [1.984, 2.809, 18.376], [1.984, 4.204, 16.372], [0.0, 0.004, 20.381], [0.0, 1.399, 22.385], [1.984, 2.809, 22.385], [1.984, 4.204, 20.381], [0.0, 0.004, 24.39], [0.0, 1.399, 26.394], [1.984, 2.809, 26.394], [1.984, 4.204, 24.39], [0.0, 0.004, 28.398], [0.0, 1.399, 30.403], [1.984, 2.809, 30.403], [1.984, 4.204, 28.398], [0.0, 5.615, 16.372], [0.0, 7.01, 18.376], [1.984, 8.42, 18.376], [1.984, 9.815, 16.372], [0.0, 5.615, 20.381], [0.0, 7.01, 22.385], [1.984, 8.42, 22.385], [1.984, 9.815, 20.381], [0.0, 5.615, 24.39], [0.0, 7.01, 26.394], [1.984, 8.42, 26.394], [1.984, 9.815, 24.39], [0.0, 5.615, 28.398], [0.0, 7.01, 30.403], [1.984, 8.42, 30.403], [1.984, 9.815, 28.398], [3.968, 0.004, 16.372], [3.968, 1.399, 18.376], [5.951, 2.809, 18.376], [5.951, 4.204, 16.372], [3.968, 0.004, 20.381], [3.968, 1.399, 22.385], [5.951, 2.809, 22.385], [5.951, 4.204, 20.381], [3.968, 0.004, 24.39], [3.968, 1.399, 26.394], [5.951, 2.809, 26.394], [5.951, 4.204, 24.39], [3.968, 0.004, 28.398], [3.968, 1.399, 30.403], [5.951, 2.809, 30.403], [5.951, 4.204, 28.398], [3.968, 5.615, 16.372], [3.968, 7.01, 18.376], [5.951, 8.42, 18.376], [5.951, 9.815, 16.372], [3.968, 5.615, 20.381], [3.968, 7.01, 22.385], [5.951, 8.42, 22.385], [5.951, 9.815, 20.381], [3.968, 5.615, 24.39], [3.968, 7.01, 26.394], [5.951, 8.42, 26.394], [5.951, 9.815, 24.39], [3.968, 5.615, 28.398], [3.968, 7.01, 30.403], [5.951, 8.42, 30.403], [5.951, 9.815, 28.398]]}, "superlattice_after_relaxing": {"cell_A": [[7.935, 0.0, 0.0], [0.0, 11.222, 0.0], [0.0, 0.0, 31.405]], "symbols": ["Zn", "S", "Zn", "S", "Zn", "S", "Zn", "S", "Zn", "Se", "Zn", "S", "Zn", "S", "Zn", "Se", "Zn", "Se", "Zn", "S", "Zn", "S", "Zn", "Se", "Zn", "Se", "Zn", "Se", "Zn", "Se", "Zn", "Se", "Zn", "S", "Zn", "S", "Zn", "S", "Zn", "S", "Zn", "Se", "Zn", "S", "Zn", "S", "Zn", "Se", "Zn", "Se", "Zn", "S", "Zn", "S", "Zn", "Se", "Zn", "Se", "Zn", "Se", "Zn", "Se", "Zn", "Se", "Ge", "Ge", "Ge", "Ge", "Ge", "Ge", "Ge", "Ge", "Ge", "Ge", "Ge", "Ge", "Ge", "Ge", "Ge", "Ge", "Ge", "Ge", "Ge", "Ge", "Ge", "Ge", "Ge", "Ge", "Ge", "Ge", "Ge", "Ge", "Ge", "Ge", "Ge", "Ge", "Ge", "Ge", "Ge", "Ge", "Ge", "Ge", "Ge", "Ge", "Ge", "Ge", "Ge", "Ge", "Ge", "Ge", "Ge", "Ge", "Ge", "Ge", "Ge", "Ge", "Ge", "Ge", "Ge", "Ge", "Ge", "Ge", "Ge", "Ge", "Ge", "Ge", "Ge", "Ge"], "positions_A": [[0.077, -0.019, 0.951], [0.025, 1.303, 2.911], [1.924, 2.691, 2.883], [1.975, 4.093, 0.958], [0.006, -0.029, 4.834], [0.02, 1.3, 6.762], [1.982, 2.634, 6.727], [1.961, 4.025, 4.824], [0.002, 5.469, 0.862], [0.024, 6.827, 2.915], [1.984, 8.286, 2.818], [1.972, 9.726, 0.953], [0.072, 5.428, 4.904], [0.024, 6.837, 6.768], [1.917, 8.245, 6.772], [1.966, 9.715, 4.809], [3.888, 11.143, 0.89], [3.952, 1.304, 2.915], [6.022, 2.625, 2.807], [5.962, 4.088, 0.944], [3.967, -0.098, 4.905], [3.949, 1.302, 6.77], [5.955, 2.574, 6.775], [5.972, 4.036, 4.809], [3.968, 5.453, 0.853], [3.944, 6.827, 2.89], [5.952, 8.209, 2.896], [5.961, 9.751, 0.982], [3.894, 5.359, 4.826], [3.953, 6.845, 6.753], [6.028, 8.18, 6.72], [5.975, 9.718, 4.814], [0.066, -0.105, 8.644], [0.024, 1.295, 10.539], [1.919, 2.694, 10.532], [1.967, 4.036, 8.611], [0.003, -0.051, 12.467], [0.008, 1.319, 14.407], [1.979, 2.718, 14.446], [1.956, 4.015, 12.463], [0.004, 5.368, 8.596], [0.021, 6.833, 10.564], [1.982, 8.305, 10.461], [1.962, 9.712, 8.599], [0.064, 5.409, 12.56], [0.011, 6.878, 14.417], [1.906, 8.33, 14.479], [1.963, 9.711, 12.447], [3.897, 11.056, 8.594], [3.952, 1.298, 10.559], [6.024, 2.63, 10.469], [5.974, 4.035, 8.604], [3.967, -0.121, 12.556], [3.958, 1.317, 14.426], [5.952, 2.666, 14.509], [5.97, 4.024, 12.462], [3.971, 5.306, 8.646], [3.945, 6.829, 10.563], [5.951, 8.235, 10.545], [5.969, 9.715, 8.614], [3.893, 5.329, 12.495], [3.96, 6.908, 14.388], [6.034, 8.315, 14.488], [5.974, 9.714, 12.474], [0.001, 0.071, 16.434], [-0.003, 1.582, 18.369], [1.981, 2.987, 18.394], [1.981, 4.236, 16.308], [-0.001, 0.163, 20.366], [0.0, 1.572, 22.367], [1.982, 2.983, 22.4], [1.985, 4.374, 20.397], [-0.001, 0.179, 24.373], [-0.003, 1.561, 26.384], [1.983, 2.969, 26.413], [1.981, 4.372, 24.409], [-0.0, 0.186, 28.397], [0.011, 1.46, 30.474], [1.983, 2.875, 30.324], [1.985, 4.399, 28.402], [0.001, 5.652, 16.449], [-0.003, 7.199, 18.356], [1.982, 8.612, 18.391], [1.971, 9.871, 16.306], [-0.001, 5.783, 20.357], [0.0, 7.178, 22.364], [1.982, 8.59, 22.409], [1.984, 9.978, 20.406], [-0.001, 5.784, 24.367], [-0.004, 7.183, 26.362], [1.982, 8.59, 26.413], [1.981, 9.99, 24.409], [0.001, 5.805, 28.365], [0.003, 7.042, 30.457], [1.981, 8.465, 30.342], [1.985, 9.997, 28.421], [3.964, 0.049, 16.426], [3.969, 1.576, 18.355], [5.952, 2.993, 18.413], [5.955, 4.233, 16.325], [3.966, 0.169, 20.361], [3.965, 1.573, 22.364], [5.95, 2.98, 22.409], [5.948, 4.376, 20.413], [3.966, 0.176, 24.366], [3.968, 1.563, 26.37], [5.951, 2.975, 26.42], [5.952, 4.372, 24.414], [3.967, 0.193, 28.382], [3.955, 1.456, 30.462], [5.952, 2.852, 30.335], [5.949, 4.393, 28.418], [3.967, 5.626, 16.495], [3.968, 7.197, 18.372], [5.951, 8.617, 18.391], [5.962, 9.87, 16.303], [3.966, 5.789, 20.374], [3.965, 7.18, 22.379], [5.95, 8.587, 22.402], [5.949, 9.98, 20.405], [3.966, 5.781, 24.375], [3.969, 7.185, 26.364], [5.951, 8.597, 26.396], [5.951, 9.992, 24.395], [3.965, 5.811, 28.367], [3.964, 7.041, 30.461], [5.953, 8.437, 30.295], [5.949, 9.995, 28.405]]}, "run_times": ["r²SCAN+rVV10 relaxation of a strained layer in VASP, 2 runs (4 to 32 atoms): 184 to 1,798 s each on 16 vCPUs (AMD EPYC, Intel Xeon).", "r²SCAN and HSE06 levels of a strained layer in VASP, 2 runs (4 to 32 atoms): 334 to 1,291 s each on 16 vCPUs (AMD EPYC, Intel Xeon).", "r²SCAN levels of a strained layer, without and with spin–orbit coupling, in VASP, 2 runs (4 to 32 atoms): 29 to 687 s each on 16 vCPUs (AMD EPYC, Intel Xeon).", "r²SCAN relaxation of the superlattice in VASP (128 atoms): 2,989 s on 60 vCPUs (Intel Xeon)."]}